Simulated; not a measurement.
{"formula": "Ta5N6", "space_group": "P6_3/mcm", "property": "dilute substitutional solute", "of": {"solute": "Rh"}, "method": {"name": "r²SCAN supercell, relaxed in a fixed cell and corrected for its strain", "program": "dft", "known_error": "In pure non-magnetic metals, plain r²SCAN missed 22 measured heats of solution by 0.13 eV on average and up to 0.5, 32 changes of volume by 0.6 Å³ and up to 3.8, with transition metals' the worst, and 18 bindings with a vacancy by 0.07 eV and up to 0.2, and all three heats at saturation were 0.3 to 0.7 eV too high; no compound was checked."}, "notes": ["One atom of Rh took the place of one of Ta or N in a supercell of 88 atoms that repeats every 10.4 Å, and the atoms were relaxed in the fixed cell. Each of three unlike sites was calculated.", "An element's sites are numbered in the order in which the structure lists them.", "The values leave out spin–orbit coupling."], "structure": {"cell": {"a": 5.185, "c": 10.421}, "sites": [["Ta", "4d", "1/3", "2/3", 0], ["Ta", "6g", 0.3241, 0, 0.25], ["N", "12k", 0.3414, 0, 0.6214]], "relaxed_in": "r²SCAN", "starting_structure": "a measured one from the Crystallography Open Database"}, "values": {"replaces": "Ta", "site": ["Ta", "4d", "1/3", "2/3", 0], "heat_of_solution_from_its_element_eV": 1.14, "chemical_potential_of_the_replaced_atom_for_that_heat_from_its_element_eV": -1.7, "heat_of_solution_at_saturation_eV": 1.44, "change_of_volume_Å3_per_solute_atom": 1.9, "solute_moment_μB": 1.2}, "ground_state": {"method": "r²SCAN", "program": "dft", "energy_above_hull_meV_per_atom": 18, "magnetic_order": "none"}, "notes_on_the_results": {"notes": ["Its heat of solution on Ta1 is 1.14 eV, counted from fcc Rh (space group Fm-3m). By these energies the host can't form from its gas at 1000 K and 1 bar, so that is in the growth that needs the least of it, with a chemical potential, counted from the element at 0 K, of −1.70 eV for Ta, in equilibrium with solid TaN from the Materials Project and solid Ta₃N₅ from the Materials Project. The heat would be 1.81 eV on Ta2 and 2.60 eV on N. At saturation the heat on Ta1 is 1.44 eV, with chemical potentials, counted from the elements at 0 K, of −0.30 eV for Rh and −1.70 eV for Ta, in equilibrium with solid TaN from the Materials Project, solid Ta₃N₅ from the Materials Project and solid TaRh₃ from the Materials Project. The higher the heat at saturation, the less dissolves.", "With the Rh on Ta1, relaxing moves the nearest atoms: 6 N by 0.10 Å outwards. The Rh stays on the site, and as nearest neighbours has 6 N at 2.23 Å. By the cell's stress and the host's bulk modulus, each atom of Rh would swell the crystal by 1.9 Å³, or 17% of a mean atom's volume. The Rh has a moment of 1.18 μB. A real solute's may fluctuate or be screened, which this calculation can't show, and its size and heat depend on it. The cell has a net moment of 1.68 μB, along the solute's.", "On Ta2 the Rh would change the volume by +3.2 Å³, ends 0.62 Å off the site, has next to no moment, and has 3 N at 2.07 to 2.10 Å. On N it would change the volume by +5.7 Å³, ends 1.26 Å off the site, has next to no moment, and has 4 N at 2.43 Å and 4 Ta at 2.48 to 2.59 Å.", "No site between the atoms was calculated. Each cell was relaxed again after the Rh had been pushed 0.3 Å off its place, so that no symmetry could hold it. That lowered the cell's energy by 0.42 eV for the lone Rh on Ta2, and the results above are for that form. A lower form may still have been missed. Zero-point motion and the entropy of vibrations are left out."]}, "run_times": {"this_property": ["Choice of a supercell: 2 s on 16 vCPUs (Intel Xeon).", "r²SCAN single point, 3 runs: from 8 s (22 atoms, 864 k-points) to 5.8 min (88 atoms, 6×6×6 k-mesh) on 16 vCPUs (AMD EPYC), summing to 9.4 min.", "r²SCAN single point, 3 runs: from 18 s (22 atoms, 864 k-points) to 4.0 min (88 atoms, 3×3×3 k-mesh, spin-polarised) on 4 vCPUs, summing to 4.9 min.", "r²SCAN single point, 3 runs (88 atoms): from 5 s (3×3×3 k-mesh, spin-polarised) to 9 s (6×6×6 k-mesh) on one H100 GPU, summing to 19 s.", "r²SCAN relaxation in a fixed cell, 5 runs (88 atoms, 3×3×3 k-mesh): from 5 s (5 steps) to 9 s (15 steps) on one H100 GPU, summing to 32 s.", "r²SCAN relaxation in a fixed cell (88 atoms, 3×3×3 k-mesh, 5 steps): 3.5 min on 4 vCPUs (AMD EPYC 9R14).", "r²SCAN relaxation in a fixed cell (88 atoms, 3×3×3 k-mesh, 10 steps): 1.7 min on 16 vCPUs (AMD EPYC).", "r²SCAN relaxation in a fixed cell, 4 runs (88 atoms, 3×3×3 k-mesh): from 1.8 min (5 steps) to 5.3 min (spin-polarised, 6 steps) on 16 vCPUs (AMD EPYC), summing to 14 min.", "r²SCAN single point, 2 runs (88 atoms): 2.6 min (3×3×3 k-mesh, spin-polarised) and 7.8 min (6×6×6 k-mesh) on 16 vCPUs (AMD EPYC).", "Together these used 9.9 vCPU-hours and 51 s of an H100.", "Its runs, timed or not, include those on the perfect crystal, but not any shared ones behind its elements' energies and its competing phases."]}}